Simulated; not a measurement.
{"formula": "Tb3Cu3Sb4", "space_group": "I-43d", "property": "point defect", "of": {"defect": "Mg on Cu's site"}, "method": {"name": "r²SCAN supercell at one k-point, searched from several starting structures in PBEsol, corrected for its size, and set against HSE06's band edges", "program": "VASP 6.6.1, with our DFT code for the band edges and the permittivity, and pydefect 0.10.1 for the correction"}, "notes": ["Only the nearest neighbours are listed, so longer bonds may be left out.", "The remaining notes are on the crystal's structure and ground state.", "Tb is calculated as trivalent, with its 4f electrons held in the core, so their moment and levels are left out. Its PAW file is pslibrary's, regenerated with an added f projector that was set by agreement with VASP.", "With spin–orbit coupling a gap in r²SCAN is usually too narrow, so it needn't be nearer the real one than the gap without.", "The ground state's values with spin–orbit coupling are our DFT code's without it, plus the changes that VASP finds in r²SCAN, since our DFT code can't add it with our PAW files that hold 4f electrons in the core."], "caution": "Some of these results are doubtful; see the notes after them.", "values": {"host_band_gap_eV": 0.58, "stable_charges": [1, 0], "further_charges_may_be_stable": true, "transition_levels": [{"charges": "+1/0", "above_valence_band_eV": 0.57, "below_conduction_band_eV": 0.01, "kind": "shallow donor"}], "formation_energy_with_fermi_level_at_valence_band_top_eV": {"+1": 1.73, "0": 2.3}, "formation_energy_with_fermi_level_in_mid_gap_eV": 2.01, "growth_for_these_energies": {"favours_the_defect": "most", "chemical_potentials_from_elements_at_0_K_eV": {"Mg": -0.89, "Cu": 0.0}, "in_equilibrium_with": ["elemental Cu", "solid TbSb from the Materials Project", "solid MgCuSb from the Materials Project"]}}, "structure": {"cell": {"a": 9.564}, "sites": [["Tb", "12a", 0.375, 0, 0.25], ["Cu", "12b", 0.875, 0, 0.25], ["Sb", "16c", 0.0787, 0.0787, 0.0787]], "relaxed_in": "r²SCAN", "starting_structure": "a calculated one from the Materials Project"}, "ground_state": {"method": "r²SCAN", "program": "our DFT code", "energy_above_hull_meV_per_atom": 0, "magnetic_order_without_4f_moments": "none"}, "notes_on_the_results": {"notes": ["Charges from +1 to −1 were calculated, in a supercell of 60 atoms whose images lie 9.6 Å apart. There, at one mean-value k-point, away from Γ, VASP relaxed ten defect structures with PBEsol, and then, with r²SCAN, the best at each charge that the defect held. A relaxation stops, often at its first step in the second functional, once it is predicted to gain under 4 meV more in the first or 8 meV in the second, and that gain is counted. One that runs out of steps may have up to 50 meV left. The size correction (after Kumagai and Oba) uses a static permittivity of 27, from our DFT code's perturbation theory with r²SCAN. That functional gives this crystal a direct gap of only 0.46 eV, so the permittivity is a rough one, from a coarse k-mesh that avoids the points of high symmetry.", "Aligned by the mean electrostatic potential, HSE06's valence-band top lies 0.16 eV below r²SCAN's, and its conduction-band bottom 0.01 eV above r²SCAN's, whose gap is 0.41 eV with the supercell's settings. These values leave out spin–orbit coupling, which narrows the ground state's gap by 0.10 eV. The 4f electrons of Tb are held in the core, so any band edge, level or trapping that they would bring is left out. Unless it is said below, a deep level stays put while those edges move, so its depth changes by that edge's shift.", "The level (+1/0) is shallow: no deeper state of its electron was found by a search that began in PBEsol, and a hydrogen-like model with a calculated band mass of 0.27 free-electron masses binds it by under 0.01 eV.", "At a charge of +1, it has 4 Sb at 2.73 Å and 4 Tb at 3.07 to 3.10 Å, where Cu had 4 Sb at 2.65 Å and 4 Tb at 2.93 Å.", "At a charge of −1 the extra electrons spread widely from each of the search's usual starting structures that settled in PBEsol, whose conduction band lies too low. So four distorted starting structures were relaxed again at a k-point where that band lies 0.40 eV higher. None gave a settled structure with those electrons localised in the gap. A DX centre isn't ruled out.", "The remaining notes are on the crystal's structure and ground state.", "The ground state's band edges weren't searched for again with spin–orbit coupling, so its gap with that may be too wide.", "Without spin–orbit coupling, a narrow gap in r²SCAN of a compound of Sb, Te, Hg or Tl can be too wide as well as too narrow."], "on_the_method": {"known_error": "Twenty donors' levels were 0.15 eV from measured ones on average, but the seven deeper than 0.1 eV were 0.4 off and the worst 1.4; formation energies were 0.5 eV off for Schottky and Frenkel pairs, nearly all in halides, and a like calculation of neutral oxygen vacancies was 0.8 eV off."}}, "run_times": {"this_property": ["Our DFT code, r²SCAN single point (20 atoms, 3×3×3 k-mesh): 27 s on 4 vCPUs (Intel Xeon).", "Our DFT code, HSE06 single point with band energies (20 atoms, 32 k-points, bands at 1 k-point): 5.8 min on 16 vCPUs (Intel Xeon).", "Our DFT code, r²SCAN single point with band energies (20 atoms, 4×4×4 k-mesh, bands at 4 k-points): 62 s on 4 vCPUs (Intel Xeon).", "Our DFT code, r²SCAN DFPT permittivity and Born charges with their ground state (20 atoms, 3×3×3 k-mesh): 4.4 min on 16 vCPUs (AMD EPYC).", "Our DFT code, r²SCAN DFPT Γ-point phonons with their ground state (20 atoms, 3×3×3 k-mesh): 13 min on 16 vCPUs (AMD EPYC).", "pydefect, finite-size charge corrections, 9 runs: 2 to 3 s each on 4 vCPUs (AMD EPYC), summing to 19 s.", "Its runs, timed or not, include those on the perfect crystal, and any on an element, but not those behind its hull of competing phases."]}}